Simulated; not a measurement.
{"formula": "KLiZnSe2", "space_group": "I-4m2", "property": "effective masses", "method": {"name": "r²SCAN without spin–orbit coupling or phonons, as the bare bands' conductivity masses, averaged over each edge's carriers at 300 K", "program": "The DFT code and BoltzTraP2 26.3.1", "known_error": "In our tests against HSE06 with spin–orbit coupling, r²SCAN's mean masses were 8% off for the electrons of 12 semiconductors and 13% off for the holes of nine, which were mostly too light."}, "notes": ["A carrier's mass is the harmonic mean over directions.", "The distance to the next band is the least at one k-point, among the states within 0.1 eV of the edge.", "Coordinates of k are in the reciprocal axes of the conventional cell.", "The remaining notes are on the crystal's structure and ground state.", "The gap in r²SCAN is typically 20 to 30% too narrow, by our tests."], "values": {"electron_mass_mₑ": 0.23, "electron_masses_by_direction_mₑ": {"in the ab plane": 0.22, "along c": 0.26}, "electron_density_of_states_mass_mₑ": 0.23, "effective_density_of_conduction_states_at_300_K_per_cm3": 2.7e+18, "conduction_bottom_at": "Γ", "distance_to_the_next_conduction_band_eV": 1.36, "hole_mass_mₑ": 1.1, "hole_masses_by_direction_mₑ": {"in the ab plane": 1.5, "along c": 0.8}, "hole_density_of_states_mass_mₑ": 4.4, "effective_density_of_valence_states_at_300_K_per_cm3": 2.3e+20, "valence_top_at": "near k = (0.13, 0.13, 0)", "distance_to_the_next_valence_band_eV": 0.0}, "structure": {"cell": {"a": 4.102, "c": 13.799}, "sites": [["K", "2a", 0, 0, 0], ["Li", "2c", 0, 0.5, 0.25], ["Zn", "2d", 0, 0.5, 0.75], ["Se", "4e", 0, 0, 0.355]], "relaxed_in": "r²SCAN", "starting_structure": "a calculated one, made by putting other elements into a structure from the Materials Project or the Crystallography Open Database and relaxing it with the learned potential PET-OMat"}, "ground_state": {"method": "r²SCAN", "program": "dft", "energy_above_hull_meV_per_atom": 0, "magnetic_order": "none"}, "run_times": {"this_property": ["r²SCAN single point with band energies, 7 runs (5 atoms, 72 k-points): from 5 s (bands at 1 k-point) to 21 s (bands at 320 k-points) on 4 vCPUs (Intel Xeon), summing to 1.9 min.", "BoltzTraP2, band interpolation and Boltzmann transport (5 atoms, 4 bands, 710 irreducible k-points): 25 s on 4 vCPUs (AMD EPYC).", "Together these used 9.1 vCPU-minutes."]}}